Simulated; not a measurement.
{"formula": "C8H12ClN3O", "space_group": "P-1", "property": "band gap under pressure", "method": {"name": "r²SCAN+rVV10, from cells of slightly less and more volume with the shape and atoms relaxed, at 0 K", "program": "dft", "known_error": "In our tests of r²SCAN on nine mostly stiff crystals without moments, the gap's dE/d ln V was on average 1.0 eV from the measured one and its dE/dP 7 meV per GPa, though a soft crystal's error per GPa can be many times that."}, "notes": ["Its molecules, chains or layers are only weakly bound to one another, so the modulus, and any slope per GPa, is rough.", "The remaining notes are on the crystal's structure and ground state.", "In a crystal of molecules, the gap in r²SCAN+rVV10 was typically 35 to 45% narrower than by G₀W₀ in our tests."], "caution": "Some of these results are doubtful; see the notes after them.", "values": {"gap_slope_with_pressure_meV_per_GPa": -71.8, "gap_slope_with_log_volume_eV": 1.02, "least_direct_gap_slope_with_log_volume_eV": 0.98, "hydrostatic_bulk_modulus_GPa": 14.2}, "structure": {"cell": {"a": 6.264, "b": 7.604, "c": 10.401, "alpha": 68.39, "beta": 81.06, "gamma": 90.9}, "sites": [["C", "2i", 0.0229, 0.2607, 0.4709], ["C", "2i", 0.0443, 0.2909, 0.5931], ["C", "2i", 0.1325, 0.7437, 0.3006], ["C", "2i", 0.1791, 0.7981, 0.5467], ["C", "2i", 0.1838, 0.2653, 0.2477], ["C", "2i", 0.3334, 0.8085, 0.3159], ["C", "2i", 0.3562, 0.8321, 0.4395], ["C", "2i", 0.3769, 0.2439, 0.8517], ["H", "2i", 0.0837, 0.3695, 0.1869], ["H", "2i", 0.1173, 0.7214, 0.2051], ["H", "2i", 0.1125, 0.1222, 0.2726], ["H", "2i", 0.1025, 0.2327, 0.993], ["H", "2i", 0.2006, 0.3441, 0.6021], ["H", "2i", 0.2004, 0.8164, 0.6425], ["H", "2i", 0.2007, 0.0178, 1.0004], ["H", "2i", 0.3465, 0.2833, 0.1876], ["H", "2i", 0.3469, 0.5123, 0.847], ["H", "2i", 0.4296, -0.0079, 0.8366], ["H", "2i", 0.5136, 0.879, 0.4517], ["H", "2i", 0.4646, 0.5085, 0.2864], ["O", "2i", 0.2059, 0.2942, 0.3737], ["N", "2i", 0.2269, 0.1607, 0.9666], ["N", "2i", 0.4078, 0.4317, 0.7921], ["N", "2i", 0.4896, 0.132, 0.7979], ["Cl", "2i", 0.2447, 0.7234, 0.9428]], "relaxed_in": "r²SCAN+rVV10", "starting_structure": "a measured one from the Crystallography Open Database"}, "ground_state": {"method": "r²SCAN+rVV10", "program": "dft", "energy_above_hull_meV_per_atom": 161, "band_gap_eV": 3.83, "magnetic_order": "none"}, "notes_on_the_results": {"notes": ["With 2% less and more volume (steps of 0.02 in ln V), and the shape and atoms relaxed, the pressure changes by +0.31 and −0.26 GPa, which is a bulk modulus of 14.2 GPa. Each 1% of volume changes a by 0.58%, b by 0.22% and c by 0.16%, and the angles too.", "The r²SCAN+rVV10 gap changes by −21 meV when squeezed and by +20 meV when stretched, so dE/d ln V is 1.02 eV and dE/dP is −71.8 meV per GPa.", "The least direct gap changes by −20 meV when squeezed and by +19 meV when stretched, so its dE/d ln V is 0.98 eV and its dE/dP is −69.4 meV per GPa.", "A slope of under 1 eV in the volume is within the method's error, so even its sign is unsure.", "The remaining notes are on the crystal's structure and ground state.", "Its volume ends 7% smaller than in the measured structure from which it began. The calculation leaves out thermal and zero-point expansion."]}, "run_times": {"this_property": ["r²SCAN+rVV10 relaxation in a fixed cell, 11 runs (50 atoms, 105 k-points): from 15 s (1 step) to 67 s (10 steps) on 16 vCPUs (AMD EPYC), summing to 7.9 min.", "r²SCAN+rVV10 single point with band energies, 3 runs (50 atoms, 24 k-points, bands at 53 k-points): 8 to 13 s each on 16 vCPUs (AMD EPYC), summing to 31 s.", "Together these used 2.2 vCPU-hours."]}}